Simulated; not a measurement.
{"formula": "NaDySe2", "space_group": "R-3m", "property": "self-trapping of a carrier as a small polaron", "of": {"carrier": "hole"}, "method": {"name": "r²SCAN+rVV10 supercell at one k-point, searched from several distortions in PBEsol, with the carrier's self-interaction avoided by taking its energy from an orbital of the distorted, neutral cell and its forces from a run with a twentieth of it, and corrected for the cell's size", "program": "VASP 6.6.1, with our DFT code for the permittivities, and pydefect 0.10.1 for the correction", "known_error": "In 34 cases in oxides and halides, of which only three were free holes, it agreed with measurement on whether a carrier traps itself."}, "notes": ["The remaining notes are on the crystal's structure and ground state.", "Dy is calculated as trivalent, with its 4f electrons held in the core, so their moment and levels are left out. Its PAW file is pslibrary's, regenerated with an added f projector that was set by agreement with VASP.", "The gap in r²SCAN+rVV10 is usually too narrow, but the 4f levels that are left out, above all Pr's and Tb's, can really lie inside a wide gap, and make the real one narrower still."], "structure": {"cell": {"a": 4.103, "c": 20.584}, "sites": [["Na", "3a", 0, 0, 0], ["Dy", "3b", 0, 0, 0.5], ["Se", "6c", 0, 0, 0.2442]], "relaxed_in": "r²SCAN+rVV10", "starting_structure": "a calculated one from the Materials Project"}, "values": {"trapping_energy_eV": 0.0}, "ground_state": {"method": "r²SCAN+rVV10", "program": "our DFT code", "energy_above_hull_meV_per_atom": 0, "magnetic_order_without_4f_moments": "none"}, "notes_on_the_results": {"notes": ["The supercell has 48 atoms, and its images lie 11.0 Å apart. In that cell, at one mean-value k-point, away from Γ, VASP relaxed three starting distortions with PBEsol, and then with r²SCAN+rVV10 the lowest that stayed localised and the likeliest that didn't. In r²SCAN+rVV10, at that k-point, the undistorted cell's highest filled orbital is 94% on Se and 6% on Dy, counting only what lies within spheres about the atoms.", "No self-trapped hole was found. Held on a pair of Se that were 3.99 Å apart, it costs 0.28 eV more than a free hole at the valence-band top, and is on the verge of spreading out. So the trapping energy is given as 0. A large polaron, wider than the cell, isn't ruled out.", "A starting distortion around a single atom was calculated for Se, and for no other element. The 4f shell of Dy is frozen, so the hole can't go into it here. If it does in the real crystal, it is trapped more deeply."]}, "run_times": {"this_property": ["Our DFT code, r²SCAN single point, 2 runs (4 atoms): 6 s (108 k-points) and 8 s (400 k-points) on 4 vCPUs (AMD EPYC).", "Our DFT code, r²SCAN single point with band energies, 2 runs (4 atoms, 108 k-points): 6 s (bands at 8 k-points) and 7 s (bands at 68 k-points) on 4 vCPUs (AMD EPYC).", "Our DFT code, r²SCAN DFPT Γ-point phonons, permittivity and Born charges with their ground state (4 atoms, 108 k-points, 864-point k-mesh for the field's response in a reduced basis, 1,176-point k-mesh for the sum of the electric susceptibility): 4.5 min on 4 vCPUs (AMD EPYC).", "pydefect, finite-size charge corrections, 4 runs: 3 to 4 s each on 4 vCPUs (AMD EPYC), summing to 13 s."]}}